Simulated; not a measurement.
{"formula": "NaGeTaO5", "space_group": "C2/c", "property": "band gap", "method": {"name": "HSE06, without phonons or spin–orbit coupling, but for the values that name the coupling", "program": "dft"}, "notes": ["The change that spin–orbit coupling makes to the gap is from HSE06 made self-consistent with it.", "Coordinates of k are in the reciprocal axes of the conventional cell."], "structure": {"cell": {"a": 6.851, "b": 8.914, "c": 7.412, "beta": 114.89}, "sites": [["Na", "4e", 0, 0.3264, 0.25], ["Ge", "4e", 0, 0.6823, 0.25], ["Ta", "4a", 0, 0, 0], ["O", "4e", 0, 0.0665, 0.25], ["O", "8f", 0.0976, 0.2058, 0.6118], ["O", "8f", 0.1957, 0.4391, 0.911]], "relaxed_in": "r²SCAN", "starting_structure": "a measured one from the Crystallography Open Database"}, "values": {"band_gap_eV": 5.16, "gap_type": "direct", "valence_top_at": "Γ", "conduction_bottom_at": "Γ", "least_direct_gap_eV": 5.16, "band_gap_with_spin_orbit_eV": 5.14, "least_direct_gap_with_spin_orbit_eV": 5.14}, "ground_state": {"method": "r²SCAN", "program": "dft", "energy_above_hull_meV_per_atom": 0, "band_gap_eV": 4.06, "band_gap_with_spin_orbit_eV": 4.03, "magnetic_order": "none"}, "notes_on_the_results": {"notes": ["The valence bands are as high at a point near k = (0.25, 0, −0.19), to within 0.01 eV."], "on_the_method": {"known_error": "In our tests on 35 oxides of early transition metals to which it gave over 4 eV, HSE06's gap was always wider than the measured one, mostly an edge of absorption, by 1.0 eV on average."}}, "run_times": {"this_property": ["HSE06 single point with band energies, 2 runs (16 atoms): 15 s (30 k-points, bands at 5 k-points) and 15 s (3×3×3 k-mesh, bands at 1 k-point) on 16 vCPUs (AMD EPYC).", "HSE06+SOC single point with band energies (16 atoms, 3×3×3 k-mesh, bands at 1 k-point): 87 s on 16 vCPUs (AMD EPYC).", "Together these used 31 vCPU-minutes."]}}